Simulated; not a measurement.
{"formula": "YZr4Co5", "space_group": "P4/mmm", "property": "optical response and colour of a metal", "method": {"name": "r²SCAN", "program": "dft", "known_error": "In our tests on 21 metals, its reflectance near 633 nm missed the measured one by 4 percentage points in the median, but by 19 to 28 in copper, TiN and AuAl₂, and in an earlier test by 38 in VN."}, "notes": ["The spectrum is that of independent particles, without local fields or spin–orbit coupling. The free electrons' damping isn't calculated, but taken as 0.1 eV. The transitions between bands are smeared by 0.1 eV, and their lifetimes, which would smooth peaks and dips, are left out.", "A reflectance is a flat surface's at normal incidence, and the colour is that of its mirror reflection in daylight. They and ε are means over polarisations. The film is free-standing and has that mean ε, and the sunlight is AM1.5G. The sphere is far smaller than the wavelength, and a value for a range is a mean over photon energy.", "These are the figures of the magnetic order that is given, and can change much with that order. The plasma energy and colour can be far off if the moments are false.", "The lowest plasmon is taken as the first energy at which ε₁ rises through zero with an ε₂ under 2, or under 5 if that zero is sharp. The strongest peak of energy loss can lie far higher. Over 8 eV ε₁ often grazes zero, so the plasmon can be many eV wide, and another zero could have counted. Its energy hasn't been tested against measurement.", "The remaining notes are on the crystal's structure and ground state.", "r²SCAN can give a metal moments that are too large, or that the real one lacks, and can choose the wrong order."], "structure": {"cell": {"a": 3.238, "c": 16.284}, "sites": [["Y", "1a", 0, 0, 0], ["Zr", "2g", 0, 0, 0.2048], ["Zr", "2g", 0, 0, 0.402], ["Co", "1d", 0.5, 0.5, 0.5], ["Co", "2h", 0.5, 0.5, 0.1165], ["Co", "2h", 0.5, 0.5, 0.3053]], "relaxed_in": "r²SCAN", "starting_structure": "a guess, made by putting other elements into a known structure and scaling its cell"}, "values": {"unscreened_plasma_energy_of_free_electrons_eV": 3.93, "least_unscreened_plasma_energy_over_polarisations_eV": 3.38, "polarisation_of_plasmon_and_onset": "across c", "lowest_plasmon_eV": 13.95, "interband_onset_eV": null, "reflectance_percent": {"450 nm": 51, "550 nm": 48, "633 nm": 45, "650 nm": 45}, "permittivity_at_633_nm": {"ε1": 10, "ε2": 17}, "interband_ε2": {"0.5 eV": 39, "0.75 eV": 21, "1 eV": 15, "1.25 eV": 13, "1.5 eV": 13, "2 eV": 17, "3 eV": 17, "5 eV": 12}, "colour_CIELAB": {"L*": 74, "a*": -1, "b*": -3, "C*": 3}, "sunlight_absorbed_by_an_opaque_piece_percent": 49, "daylight_through_a_10_nm_film_percent": 24, "width_of_hyperbolic_range_eV": 0.0, "absorption_of_a_small_sphere_in_water_um2_per_um3": {"400 to 700 nm": 11, "700 to 1350 nm": 7.5}, "mean_interband_ε2_from_800_to_2500_nm": 18}, "ground_state": {"method": "r²SCAN", "program": "dft", "energy_above_hull_meV_per_atom": 0, "magnetic_order": "ferromagnetic"}, "notes_on_the_results": {"notes": ["The free electrons' plasma energy is 3.93 eV (4.2 across c and 3.4 along c). The plasmon is given for light polarised across c, where the crystal conducts best. That polarisation's ε₁ first rises through zero at 1.20 eV, but with an ε₂ of 13 that is too damped to count as a plasmon. The lowest zero that is sharp, or has little loss, is the plasmon at 13.95 eV.", "Up to 8 eV, the mean ε₂ of the transitions between bands has a local peak of 20 at 2.6 eV. For light polarised across c, the ε₂ of the transitions between bands is already over 1 at 0.3 eV, the lowest energy that is looked at, so no onset is given. A clear window, in which it stays under 1 just above the plasmon, is looked for only where the plasmon lies under 5 eV.", "Between 0.5 and 5 eV, a small sphere of it in water absorbs with its most prominent peak at 1.18 eV, where its cross-section for each volume is 8.6 μm² per μm³ and ε is −0.67 + 13i for the polarisation that absorbs most. By 5 eV that cross-section has risen further, to 45. The sphere's plasmon needs ε₁ near −3.5 and a small ε₂.", "From 1.13 eV to 1.19 eV, ε₁ is negative for one polarisation and positive for another. But to count as hyperbolic it has to be larger in size than ε₂ in both, and no such range is 0.05 eV wide. Within that stretch it comes nearest at 1.17 eV, where ε is −1.1 + 13i across c and 1.2 + 16i along c."]}, "run_times": {"this_property": ["r²SCAN single point with independent-particle optics (10 atoms, 484 k-points, 242-point k-mesh for the optics, 179 bands, k·p interpolation between the k-points, spin-polarised): 3.4 min on 4 vCPUs (AMD EPYC)."]}}